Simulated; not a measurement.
{"material": "amorphous Nb₀.₇B₀.₃O₂.₂ on GaN", "family": "amorphous insulators on GaN and silicon carbide", "design": {"channel": "GaN", "host": "Nb", "guest": "B", "share": 0.3, "nitrogen": 0}, "what": "one cell of amorphous Nb₀.₇B₀.₃O₂.₂", "formula": "Nb24B10O75", "method": "Quenched from the melt with the learned potential PET-MAD, which also gave the vibrations, and relaxed with its cell in r²SCAN (our DFT code). The gap with vibrations is from one snapshot, so its difference from the gap at rest is noisy. A gap is at Γ. It passes over one filled level for every 20 anions, and up to as many empty ones that are spread over fewer than ten atoms. Our DFT code is version 0.2.0, and VASP is version 6.6.1, in our patched build r10. PET-MAD gives forces in two ways, as the gradient of its energy and by a quicker direct prediction, which needn't agree with it. This cell was quenched with the gradient, and the glasses in the method's own check against measurements with the direct forces. The optical permittivity is from r²SCAN in VASP.", "check_against_measurements": {"summary": "Barriers for holes were compared with 18 photoemission values from three groups, mostly of simple oxides on GaN. A change of insulator within one group's values was 0.63 eV off, against 1.03 eV for predicting no change, but among the metal oxides alone it was hardly better than predicting no change. Barriers for electrons failed the same check (1.6 eV off, no better than no change), and oxynitrides, the interface's own dipole and the other properties are unchecked.", "properties": {"barrier for holes": {"bar": "missed, with an error in a change of 0.63 eV, where 0.5 was allowed and predicting no change gives 1.03", "least_change_taken_as_resolved": "0.65 eV"}}, "failed": {"barrier for electrons": "an error in a change of 1.63 eV, against a bar of 0.50 and 1.60 for predicting no change"}}, "known_limit": "Against 12 measured cases on GaN and SiC, ten of this method's conduction edges were within about 0.8 eV, as often high as low. MgO's was about 3 eV too low, and that of an oxide of Al and Ti 1.5 eV too high. So a change in the barrier for electrons between insulators was no better than predicting none.", "caveats": ["By our own rule, a cell is partly crystallised if its cations' strongest Bragg peak is over half a perfect crystal's. Glassy ones have 0.15 to 0.4 of it, and some lie between.", "The hybrid's gaps of these glasses can miss those of real films by about 2 eV either way. Silica's is 9.9 eV against a measured 8.9 (Afanas'ev and Stesmans, 2000), and MgO's barriers on GaN are 2.3 eV for holes and 0.1 for electrons, against a measured 1.2 and 2.8 (Supardan and colleagues, 2019)."], "quench_ps": 13.8, "partly_crystallised": false, "density_g_cm3": 3.228, "optical_permittivity_zz": 3.532, "gap_ev": {"r2scan": 3.56, "hse06": 4.598, "dielectric_dependent_pbe0": 5.667, "dielectric_dependent_pbe0_with_vibrations": 5.365}, "cations": {"B": {"anions_around": 3.0, "median_bond_angstrom": 1.368}, "Nb": {"anions_around": 5.208, "median_bond_angstrom": 1.923}}, "largest_force_left_ev_angstrom": 0.105, "structure_from_learned_potential": {"lattice_angstrom": [[12.339, 0.0, 0.0], [0.0, 12.339, 0.0], [0.0, 0.0, 12.339]], "sites_fractional": [["O", 0.2846, 0.4163, 0.1565], ["O", 0.6161, 0.6257, 0.0331], ["O", 0.7806, 0.3961, 0.1753], ["O", 0.9967, 0.0081, 0.9155], ["O", 0.9448, 0.9594, 0.7058], ["O", 0.6839, 0.0927, 0.3759], ["O", 0.2292, 0.0465, 0.0863], ["O", 0.7925, 0.0765, 0.0071], ["Nb", 0.8873, 0.0094, 0.5764], ["O", 0.422, 0.7768, 0.764], ["Nb", 0.4179, 0.365, 0.1939], ["O", 0.9851, 0.5235, 0.2343], ["O", 0.1154, 0.2914, 0.9624], ["Nb", 0.54, 0.6248, 0.1826], ["Nb", 0.6432, 0.5437, 0.913], ["O", 0.5537, 0.4479, 0.5287], ["B", 0.0646, 0.2754, 0.06], ["O", 0.4055, 0.6545, 0.1453], ["O", 0.9769, 0.5781, 0.8316], ["O", 0.6218, 0.1979, 0.5417], ["B", 0.8792, 0.2525, 0.6302], ["Nb", 0.14, 0.4698, 0.2178], ["Nb", 0.6766, 0.7729, 0.3484], ["O", 0.8309, 0.421, 0.3968], ["O", 0.6059, 0.7676, 0.2138], ["O", 0.3157, 0.5179, 0.5163], ["Nb", 0.0903, 0.6528, 0.7513], ["O", 0.5774, 0.4165, 0.9394], ["O", 0.3976, 0.9662, 0.8428], ["O", 0.6101, 0.8894, 0.4349], ["B", 0.7192, 0.3029, 0.1786], ["O", 0.1478, 0.5282, 0.6725], ["O", 0.1703, 0.4352, 0.356], ["O", 0.4171, 0.2734, 0.515], ["Nb", 0.2563, 0.7428, 0.1247], ["O", 0.5431, 0.0238, 0.6615], ["B", 0.7357, 0.3001, 0.7601], ["O", 0.687, 0.2541, 0.2724], ["O", 0.1107, 0.0796, 0.6975], ["B", 0.8678, 0.5858, 0.8147], ["O", 0.4677, 0.2892, 0.0666], ["O", 0.2333, 0.1486, 0.496], ["O", 0.148, 0.8405, 0.1223], ["Nb", 0.361, 0.1649, 0.4185], ["Nb", 0.2003, 0.184, 0.6529], ["B", 0.1753, 0.2334, 0.8897], ["B", 0.7273, 0.1924, 0.355], ["O", 0.4631, 0.0619, 0.4612], ["O", 0.5304, 0.1314, 0.9072], ["O", 0.5663, 0.5888, 0.7898], ["Nb", 0.7894, 0.7138, 0.5935], ["O", 0.0393, 0.6997, 0.6115], ["Nb", 0.5246, 0.7, 0.6904], ["Nb", 0.0679, 0.9393, 0.7957], ["O", 0.7987, 0.8482, 0.3221], ["O", 0.0649, 0.5609, 0.4789], ["O", 0.7395, 0.0232, 0.5862], ["O", 0.8358, 0.2604, 0.731], ["O", 0.5386, 0.4694, 0.1772], ["O", 0.6984, 0.2699, 0.8593], ["O", 0.0997, 0.9766, 0.2935], ["O", 0.652, 0.7715, 0.6715], ["Nb", 0.5891, 0.256, 0.9686], ["B", 0.999, 0.6314, 0.5313], ["O", 0.0783, 0.3498, 0.1409], ["O", 0.8459, 0.842, 0.5692], ["O", 0.9437, 0.9805, 0.4402], ["O", 0.1848, 0.6108, 0.1693], ["O", 0.9254, 0.1582, 0.5976], ["O", 0.6736, 0.3615, 0.6924], ["O", 0.0069, 0.7691, 0.3146], ["B", 0.2154, 0.0443, 0.9771], ["Nb", 0.6096, 0.0291, 0.4977], ["O", 0.2061, 0.8871, 0.7327], ["O", 0.5309, 0.6271, 0.3449], ["O", 0.4692, 0.6593, 0.561], ["O", 0.0319, 0.7963, 0.8128], ["O", 0.1556, 0.3249, 0.5765], ["O", 0.3309, 0.1166, 0.6917], ["O", 0.8119, 0.2287, 0.4175], ["Nb", 0.9247, 0.0545, 0.0426], ["O", 0.6939, 0.6857, 0.4772], ["O", 0.755, 0.6204, 0.2715], ["Nb", 0.4614, 0.0854, 0.7668], ["O", 0.2187, 0.6917, 0.8122], ["Nb", 0.3012, 0.8422, 0.8425], ["O", 0.397, 0.247, 0.2875], ["O", 0.6868, 0.256, 0.0843], ["O", 0.2241, 0.1371, 0.9176], ["O", 0.8918, 0.6272, 0.5107], ["O", 0.4899, 0.2452, 0.7318], ["Nb", 0.5492, 0.3044, 0.6062], ["Nb", 0.1753, 0.4668, 0.5335], ["Nb", 0.46, 0.533, 0.4496], ["Nb", 0.9573, 0.8984, 0.3034], ["O", 0.9238, 0.9533, 0.1588], ["B", 0.8403, 0.3287, 0.4573], ["O", 0.3184, 0.8386, 0.2301], ["O", 0.8249, 0.6409, 0.7295], ["O", 0.9968, 0.1893, 0.0776], ["O", 0.1909, 0.2697, 0.7866], ["O", 0.8766, 0.3394, 0.5601], ["O", 0.3109, 0.7743, 0.9841], ["Nb", 0.2276, 0.9669, 0.2201], ["O", 0.1948, 0.9496, 0.9211], ["O", 0.31, 0.056, 0.3052], ["Nb", 0.8414, 0.5022, 0.2701], ["O", 0.795, 0.5372, 0.8869], ["O", 0.4148, 0.4479, 0.3389]]}, "structure_after_r2scan": {"lattice_angstrom": [[12.452, -0.277, 0.14], [-0.277, 12.176, -0.273], [0.14, -0.273, 12.016]], "sites_fractional": [["O", 0.2808, 0.3982, 0.1641], ["O", 0.6083, 0.5853, 0.0147], ["O", 0.783, 0.4087, 0.2085], ["O", 0.9809, 0.0095, 0.8616], ["O", 0.0302, 0.9717, 0.6176], ["O", 0.6719, 0.0911, 0.3689], ["O", 0.2576, 0.0395, 0.0873], ["O", 0.8106, 0.1117, 0.99], ["Nb", 0.8966, 0.0087, 0.5539], ["O", 0.4227, 0.7744, 0.7684], ["Nb", 0.4059, 0.3488, 0.21], ["O", 0.9905, 0.5149, 0.2585], ["O", 0.1498, 0.304, 0.9667], ["Nb", 0.5369, 0.6088, 0.159], ["Nb", 0.628, 0.4921, 0.8855], ["O", 0.5426, 0.4513, 0.5424], ["B", 0.0868, 0.2687, 0.0544], ["O", 0.4027, 0.6414, 0.1303], ["O", 0.9591, 0.5908, 0.8235], ["O", 0.6161, 0.2079, 0.5444], ["B", 0.8545, 0.2424, 0.6476], ["Nb", 0.1355, 0.4647, 0.2222], ["Nb", 0.6716, 0.7614, 0.3393], ["O", 0.8072, 0.423, 0.4271], ["O", 0.6071, 0.7508, 0.1976], ["O", 0.3196, 0.5541, 0.5068], ["Nb", 0.0724, 0.676, 0.7565], ["O", 0.5205, 0.3909, 0.9381], ["O", 0.4033, 0.9711, 0.8601], ["O", 0.6, 0.8785, 0.4299], ["B", 0.7135, 0.3195, 0.2023], ["O", 0.1596, 0.578, 0.6632], ["O", 0.1791, 0.448, 0.3629], ["O", 0.3978, 0.2612, 0.5561], ["Nb", 0.2619, 0.7311, 0.118], ["O", 0.5511, 0.0113, 0.6621], ["B", 0.72, 0.32, 0.7809], ["O", 0.6709, 0.2674, 0.2938], ["O", 0.1357, 0.125, 0.7301], ["B", 0.8505, 0.5757, 0.7999], ["O", 0.4606, 0.2491, 0.0933], ["O", 0.2213, 0.1447, 0.5122], ["O", 0.1531, 0.8292, 0.1074], ["Nb", 0.3476, 0.1372, 0.4265], ["Nb", 0.2417, 0.2091, 0.6652], ["B", 0.2257, 0.2516, 0.9021], ["B", 0.7155, 0.1958, 0.3619], ["O", 0.4619, 0.0576, 0.4686], ["O", 0.5613, 0.1269, 0.91], ["O", 0.5533, 0.573, 0.7826], ["Nb", 0.8076, 0.7106, 0.588], ["O", 0.9898, 0.6811, 0.6066], ["Nb", 0.5408, 0.7024, 0.7028], ["Nb", 0.0917, 0.9633, 0.7572], ["O", 0.7852, 0.8539, 0.3065], ["O", 0.0385, 0.518, 0.4964], ["O", 0.7438, 0.0203, 0.5677], ["O", 0.793, 0.2461, 0.7432], ["O", 0.5249, 0.4528, 0.1754], ["O", 0.7029, 0.335, 0.8942], ["O", 0.0807, 0.9889, 0.2559], ["O", 0.6764, 0.7636, 0.6904], ["Nb", 0.5781, 0.2574, 0.9913], ["B", 0.9788, 0.6052, 0.5198], ["O", 0.073, 0.3371, 0.1462], ["O", 0.8567, 0.852, 0.5826], ["O", 0.9247, 0.0014, 0.4055], ["O", 0.1827, 0.5967, 0.1564], ["O", 0.9139, 0.1544, 0.6199], ["O", 0.6587, 0.3856, 0.7202], ["O", 0.9882, 0.7784, 0.2758], ["B", 0.2369, 0.0554, 0.9766], ["Nb", 0.61, 0.0207, 0.4961], ["O", 0.2212, 0.886, 0.7205], ["O", 0.5386, 0.6191, 0.3377], ["O", 0.4974, 0.6715, 0.5637], ["O", 0.0214, 0.8181, 0.7743], ["O", 0.1912, 0.3512, 0.5973], ["O", 0.3457, 0.1032, 0.6961], ["O", 0.8064, 0.2256, 0.421], ["Nb", 0.9316, 0.0549, 0.0059], ["O", 0.7034, 0.6928, 0.4799], ["O", 0.7619, 0.6281, 0.277], ["Nb", 0.4736, 0.0808, 0.7719], ["O", 0.1894, 0.7152, 0.8449], ["Nb", 0.3061, 0.8446, 0.8446], ["O", 0.3755, 0.2301, 0.3084], ["O", 0.6824, 0.2745, 0.1015], ["O", 0.2662, 0.1555, 0.9357], ["O", 0.8899, 0.6236, 0.4579], ["O", 0.501, 0.2391, 0.7498], ["Nb", 0.5362, 0.3065, 0.6146], ["Nb", 0.1835, 0.4844, 0.5364], ["Nb", 0.4655, 0.5392, 0.4542], ["Nb", 0.9362, 0.9048, 0.2644], ["O", 0.9113, 0.9439, 0.1139], ["B", 0.8252, 0.3269, 0.4749], ["O", 0.3052, 0.8236, 0.2359], ["O", 0.8121, 0.6018, 0.6986], ["O", 0.037, 0.1665, 0.0514], ["O", 0.2636, 0.2951, 0.8055], ["O", 0.8588, 0.3321, 0.5817], ["O", 0.3302, 0.787, 0.9876], ["Nb", 0.2143, 0.9537, 0.208], ["O", 0.1934, 0.9709, 0.9107], ["O", 0.2903, 0.0243, 0.328], ["Nb", 0.8475, 0.5178, 0.3111], ["O", 0.7801, 0.5357, 0.877], ["O", 0.4175, 0.4317, 0.3532]]}, "run_times": ["r²SCAN and HSE06 on the channel's crystal in our DFT code (4 atoms): 11 s on 16 vCPUs (Intel Xeon).", "melt and quench of the insulator on the channel with PET-MAD, 10 runs (286 atoms): 765 to 1,437 s each on 16 vCPUs (AMD EPYC, Intel Xeon).", "r²SCAN relaxation of the stack in our DFT code, 10 runs (376 atoms): 682 to 1,207 s each on 16 vCPUs (Intel Xeon).", "melt, quench and vibrations of the glass with PET-MAD, on its energy's gradient, 6 runs (109 atoms): 3,939 to 4,280 s each on 4 vCPUs (AMD EPYC).", "r²SCAN relaxation of the glass in our DFT code, 6 runs (109 atoms): 266 to 887 s each on 16 vCPUs (AMD EPYC, Intel Xeon).", "levels of the glass in our DFT code, once with HSE06 and twice with dielectric-dependent PBE0, 6 runs (109 atoms): 284 to 439 s each on 16 vCPUs (AMD EPYC)."]}